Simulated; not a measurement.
{"formula": "Zr3Al", "space_group": "Pm-3m", "property": "the elastic constants, and the bulk, shear and Young's moduli", "method": {"name": "small strains, starting from the crystal as relaxed in r²SCAN", "program": "VASP 6.6.1", "run_in": "r²SCAN", "as_run": ["VASP strained the relaxed crystal, in r²SCAN."], "in_general": "The cell is strained slightly along each independent direction, its atoms are relaxed, and the elastic constants are read from the stresses, in the ground state's own method and magnetic order. The moduli are Hill's means for a dense polycrystal at 0 K. They say how a perfect crystal gives at first, and nothing of when it yields or breaks. Our DFT code, VASP or ABINIT gives the forces and stresses, and our own scripts fit the constants to them. Outside our DFT code they also relax the atoms, and they correct VASP's stress for its cutoff."}, "notes": ["VASP strained the relaxed crystal, in r²SCAN."], "structure": {"cell": {"a": 4.377}, "sites": [["Zr", "3c", 0, 0.5, 0.5], ["Al", "1a", 0, 0, 0]], "relaxed_in": "r²SCAN", "starting_structure": "a calculated one from the Materials Project"}, "values": {"bulk_modulus_in_GPa": 102, "shear_modulus_in_GPa": 59, "Young's_modulus_in_GPa": 149}, "notes_on_the_results": {"notes": ["Elastic constants in GPa (atoms relaxed under strains of about 2%): C₁₁ = 153, C₁₂ = 76.7, C₄₄ = 79.2.", "A polycrystal, by Hill's mean: bulk modulus 102 GPa, shear modulus 59.1 GPa, Young's modulus 149 GPa, Poisson's ratio 0.26."]}, "run_times": {"this_calculation": ["The learned potential PET-OMat, finite-difference Hessian to precondition DFT's relaxation, 2 runs (4 atoms): 1 s each on 4 vCPUs (AMD EPYC).", "VASP, r²SCAN relaxation in a fixed cell for the elastic constants, 2 runs (4 atoms, 17×17×17 k-mesh, 1 step): 5.5 to 6.4 min each on 16 vCPUs.", "Together these used 3.2 vCPU-hours."]}}